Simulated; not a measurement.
{"formula": "Ir2B3", "space_group": "P6_3/mmc", "property": "core-level shift in X-ray photoemission", "of": {"line": "B 1s", "reference": "ZrB₂, in space group 191"}, "method": {"name": "r²SCAN without spin–orbit coupling, with a core electron lifted to the Fermi level on one atom in a supercell of 90 atoms, and the valence electrons relaxed (ΔSCF). Our own script subtracts the reference crystal's result", "program": "VASP 6.6.1", "known_error": "In our tests on 43 lines of metals it missed the measured shifts by 0.3 eV on average, and Pd's and Pt's in intermetallics were about 0.6 too high."}, "notes": ["The sites of B are numbered as the structure lists them, and a value without a site is the mean over its atoms.", "A positive shift is a higher binding energy than the reference's. The initial-state part is from the level's depth in the ground state, and the screening part is positive where the hole is screened less well than in the reference. Satellites, vibrations and surfaces are left out.", "The level's depth is from the crystal's own cell, and the screening part from two runs of the supercell with the same settings, with the hole and without. There the hole's atom is a species of its own, and the others may have softer PAW files.", "The reference was calculated at its measured structure."], "values": {"binding_energy_from_the_fermi_level_eV": 189.18, "binding_energy_shift_eV": 1.28, "initial_state_part_eV": 1.51, "screening_part_eV": -0.24, "binding_energy_from_the_fermi_level_by_site_eV": {"B1": 188.9, "B2": 189.32}, "binding_energy_shift_by_site_eV": {"B1": 1.0, "B2": 1.42}, "initial_state_part_by_site_eV": {"B1": 1.4, "B2": 1.57}, "screening_part_by_site_eV": {"B1": -0.4, "B2": -0.15}, "counted_from": "the Fermi level", "reference_counted_from": "the Fermi level"}, "structure": {"cell": {"a": 3.111, "c": 12.115}, "sites": [["Ir", "4f", "1/3", "2/3", 0.6389], ["B", "2c", "1/3", "2/3", 0.25], ["B", "4f", "1/3", "2/3", 0.0392]], "relaxed_in": "r²SCAN", "starting_structure": "a calculated one from the Alexandria database"}, "ground_state": {"method": "r²SCAN", "program": "our DFT code", "energy_above_hull_meV_per_atom": 64, "magnetic_order": "none"}, "run_times": {"this_property": ["VASP, r²SCAN ground state with its core levels, 2 runs: 29 s (3 atoms, 8,379 k-points) and 60 s (10 atoms, 1,024 k-points) on 16 vCPUs (AMD EPYC).", "VASP, r²SCAN ΔSCF core-level binding energy from a ground state and a core-hole run, 3 runs (48 k-points): from 12 min (81 atoms) to 16 min (90 atoms) on 16 vCPUs (AMD EPYC), summing to 43 min.", "Together these used 12 vCPU-hours.", "Its runs, timed or not, include those on its reference."]}}